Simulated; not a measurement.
{"formula": "CuZnP2O7", "space_group": "C2", "property": "band gap and magnetic moments under pressure", "method": {"name": "r²SCAN, from cells of slightly less and more volume with the shape and atoms relaxed, at 0 K", "program": "dft", "known_error": "In our tests of r²SCAN on nine mostly stiff crystals without moments, the gap's dE/d ln V was on average 1.0 eV from the measured one and its dE/dP 7 meV per GPa, though a soft crystal's error per GPa can be many times that, and those tests say nothing of a magnet's slopes."}, "notes": ["The remaining notes are on the crystal's structure and ground state.", "r²SCAN can choose the wrong magnetic order, or give one to a crystal that really has none."], "caution": "Some of these results are doubtful; see the notes after them.", "values": {"gap_slope_with_pressure_meV_per_GPa": -20.2, "gap_slope_with_log_volume_eV": 2.2, "least_direct_gap_slope_with_log_volume_eV": 2.44, "log_moment_slope_with_log_volume": 0.1, "hydrostatic_bulk_modulus_GPa": 109}, "structure": {"cell": {"a": 6.716, "b": 8.197, "c": 4.542, "beta": 107.5}, "sites": [["Cu", "2a", 0, 0, 0], ["Zn", "2a", 0, 0.6211, 0], ["P", "4c", 0.2077, 0.3075, 0.4075], ["O", "2b", 0, 0.2934, 0.5], ["O", "4c", 0.1181, 0.8123, 0.2824], ["O", "4c", 0.2175, 0.1541, 0.2217], ["O", "4c", 0.207, 0.4616, 0.227]], "relaxed_in": "r²SCAN", "starting_structure": "a calculated one from the Materials Project"}, "ground_state": {"method": "r²SCAN", "program": "dft", "energy_above_hull_meV_per_atom": 15, "band_gap_eV": 1.43, "magnetic_order": "antiferromagnetic"}, "notes_on_the_results": {"notes": ["With 2% less and more volume (steps of 0.02 in ln V), and the shape and atoms relaxed, in the same magnetic order, the pressure changes by +2.37 and −1.99 GPa, which is a bulk modulus of 109 GPa. Each 1% of volume changes a by 0.56%, b by 0.21% and c by 0.40%, and the angles too.", "The r²SCAN gap changes by −45 meV when squeezed and by +43 meV when stretched, so dE/d ln V is 2.20 eV and dE/dP is −20.2 meV per GPa.", "The least direct gap changes by −49 meV when squeezed and by +49 meV when stretched, so its dE/d ln V is 2.44 eV and its dE/dP is −22.4 meV per GPa.", "The integral of the spin density's size, which is 0.09 μB per atom, changes by −0.20% when squeezed and by +0.19% when stretched, so d ln m/d ln V is 0.10.", "Its elastic constants didn't settle whether the structure is mechanically stable, and these results are for it with its symmetry kept.", "The remaining notes are on the crystal's structure and ground state.", "The crystal lies 15 meV per atom above another structure of this formula, one from the Materials Project in space group P-1.", "Without a U, the gap in r²SCAN of a compound with moments on an open d shell can be several times too narrow."]}, "run_times": {"this_property": ["r²SCAN relaxation in a fixed cell, 7 runs (22 atoms, 162 k-points, spin-polarised): from 43 s (5 steps) to 71 s (6 steps) on 16 vCPUs (AMD EPYC), summing to 6.7 min.", "r²SCAN single point with band energies, 3 runs (22 atoms, 162 k-points, spin-polarised): from 31 s (bands at 53 k-points) to 49 s (bands at 71 k-points) on 16 vCPUs (AMD EPYC), summing to 1.9 min.", "Together these used 2.3 vCPU-hours."]}}